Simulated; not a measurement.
{"formula": "Cs5Rb3F8", "space_group": "R-3m", "property": "Bader charges", "method": {"name": "r²SCAN, with Bader's analysis of the density", "program": "our DFT code", "known_error": "In our tests on over 100 crystals, our DFT code's and VASP's mean charges of an element differed by 0.01 e in the median, and by about 0.3 e at most, in perchlorates, where our DFT code's match a calculation with all the electrons."}, "notes": ["A Bader charge is not an oxidation state: in a salt it's usually smaller, and in an alloy it also counts how the atoms share the space.", "Our own script averages the atoms' charges, and gives any maximum of the density on a bond between two like atoms of a non-metal or metalloid to those atoms.", "The remaining notes are on the crystal's structure and ground state.", "The gap of a halide in r²SCAN is typically 25 to 35% too narrow, by our tests."], "values": {"mean_charges_e": {"Cs": 0.89, "Rb": 0.89, "F": -0.89}, "mean_basin_volumes_Å3": {"Cs": 35.4, "Rb": 27.3, "F": 18.3}}, "structure": {"cell": {"a": 8.305, "c": 20.379}, "sites": [["Cs", "3a", 0, 0, 0], ["Cs", "3b", 0, 0, 0.5], ["Cs", "9d", 0.5, 0, 0.5], ["Rb", "9e", 0.5, 0, 0], ["F", "6c", 0, 0, 0.2552], ["F", "18h", 0.1628, 0.8372, 0.5872]], "relaxed_in": "r²SCAN", "starting_structure": "a calculated one from the Alexandria database"}, "ground_state": {"method": "r²SCAN", "program": "our DFT code", "energy_above_hull_meV_per_atom": 8, "magnetic_order": "none"}, "run_times": {"this_property": ["Our DFT code, r²SCAN single point with Bader charges (16 atoms, 98 k-points): 22 s on 4 vCPUs (Intel Xeon)."]}}